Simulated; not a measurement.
{"formula": "Ni2S", "space_group": "C2/c", "property": "optical response and colour of a metal", "method": {"name": "r²SCAN", "program": "dft", "known_error": "In our tests on 21 metals, its reflectance near 633 nm missed the measured one by 4 percentage points in the median, but by 19 to 28 in copper, TiN and AuAl₂, and in an earlier test by 38 in VN."}, "notes": ["The spectrum is that of independent particles, without local fields or spin–orbit coupling. The free electrons' damping isn't calculated, but taken as 0.1 eV. The transitions between bands are smeared by 0.1 eV, and their lifetimes, which would smooth peaks and dips, are left out.", "A reflectance is a flat surface's at normal incidence, and the colour is that of its mirror reflection in daylight. They and ε are means over polarisations. The film is free-standing and has that mean ε, and the sunlight is AM1.5G. The sphere is far smaller than the wavelength, and a value for a range is a mean over photon energy. The dip is the lowest clear local minimum from 390 to 750 nm, and its place is only rough.", "The lowest plasmon is taken as the first energy at which ε₁ rises through zero with an ε₂ under 2, or under 5 if that zero is sharp. The strongest peak of energy loss can lie far higher."], "caution": "The crystal's structure or ground state is in some doubt; see the notes after the results.", "values": {"unscreened_plasma_energy_of_free_electrons_eV": 3.9, "least_unscreened_plasma_energy_over_polarisations_eV": 3.4, "polarisation_of_plasmon_and_onset": "in the direction in which the crystal conducts best", "lowest_plasmon_eV": 4.53, "interband_onset_eV": null, "width_of_clear_window_above_plasmon_eV": 0.0, "reflectance_percent": {"450 nm": 50, "550 nm": 55, "633 nm": 53, "650 nm": 52}, "permittivity_at_633_nm": {"ε1": 0.41, "ε2": 21}, "dip_in_reflectance": {"wavelength_nm": 690, "reflectance_percent": 51}, "interband_ε2": {"0.5 eV": 39, "0.75 eV": 33, "1 eV": 30, "1.25 eV": 25, "1.5 eV": 20, "2 eV": 21, "3 eV": 9.2, "5 eV": 4.7}, "colour_CIELAB": {"L*": 79, "a*": -3, "b*": 4, "C*": 5}, "sunlight_absorbed_by_an_opaque_piece_percent": 43, "daylight_through_a_10_nm_film_percent": 25, "width_of_hyperbolic_range_eV": 0.0, "absorption_of_a_small_sphere_in_water_um2_per_um3": {"400 to 700 nm": 20, "700 to 1350 nm": 6.8}, "mean_interband_ε2_from_800_to_2500_nm": 29}, "structure": {"cell": {"a": 6.931, "b": 4.003, "c": 5.861, "beta": 112.05}, "sites": [["Ni", "8f", 0.1949, 0.0131, 0.0998], ["S", "4e", 0, 0.7355, 0.25]], "relaxed_in": "r²SCAN", "starting_structure": "a calculated one from the Alexandria database"}, "ground_state": {"method": "r²SCAN", "program": "dft", "energy_above_hull_meV_per_atom": 79, "magnetic_order": "none"}, "notes_on_the_results": {"notes": ["The free electrons' plasma energy is 3.90 eV (4.2 at 13° from c, 4.0 along b and 3.4 at 35° from a). The plasmon is given for light polarised in the direction in which the crystal conducts best. That polarisation's ε₁ first rises through zero at 1.63 eV, but with an ε₂ of 14 that is too damped to count as a plasmon. The lowest zero that is sharp, or has little loss, is the plasmon at 4.53 eV.", "For light polarised in the direction in which the crystal conducts best, the ε₂ of the transitions between bands is already over 1 at 0.3 eV, the lowest energy that is looked at, so no onset is given. It is over 1 at the plasmon, so no clear window, in which it would stay under 1, opens there.", "At 633 nm, by axis, ε is −1.5 + 32i nearly perpendicular to the bc plane, 0.05 + 14i along b and 2.7 + 18i at 10° from c. Depending on the polarisation, the reflectance runs from 47 to 62%, a contrast of 15 points.", "Between 0.5 and 5 eV, a small sphere of it in water absorbs with its most prominent peak at 4.36 eV, where its cross-section for each volume is 80 μm² per μm³ and ε is −1.6 + 4.2i for the polarisation that absorbs most. The sphere's plasmon needs ε₁ near −3.5 and a small ε₂.", "From 0.55 eV to 2.12 eV, ε₁ is negative for one polarisation and positive for another, and that is the widest of several such stretches. But to count as hyperbolic it has to be larger in size than ε₂ in both, and no such range is 0.05 eV wide. Within that stretch it comes nearest at 0.75 eV, where ε is −20 + 32i at 11° from c and 16 + 41i at 33° from a.", "The remaining notes are on the crystal's structure and ground state.", "Another structure of this formula, one from Alexandria in space group Cmc2_1, lies 8 meV per atom below the crystal."]}, "run_times": {"this_property": ["r²SCAN single point with independent-particle optics (6 atoms, 768 k-points, 384-point k-mesh for the optics, 88 bands, k·p interpolation between the k-points): 99 s on 4 vCPUs (Intel Xeon)."]}}